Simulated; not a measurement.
{"formula": "FeCoAs4", "space_group": "P2/m", "property": "magnetocrystalline anisotropy and orbital moments", "method": {"name": "r²SCAN with spin–orbit coupling, in the projected form, by second variation, summed by tetrahedra, without the spins' canting", "program": "dft", "known_error": "On 20 ferromagnetic metals in our tests, given their measured structures and orders, it had the measured easy direction for 16 and the anisotropy constant within a factor of two for 10, but another order can reverse its sign. r²SCAN has no unique form for spins that can tilt. On 60 random magnets with small cells, in the DFT code but with smearing, older PAW data and coarser k-meshes, the spin–orbit part in its multicollinear form, which we trust less, differed from the projected form's by a median of 21%, and had the other sign for 6."}, "notes": ["In the calculated order, spins are parallel out to 2.98 Å, and opposed in all of the Co–Fe pairs at 4.21 Å and in none of the Co–Co pairs at 5.18 Å. The real crystal's pattern can be another.", "The anisotropy is for 0 K, and includes the dipolar energy. We haven't tested the orbital moments against measurements.", "The remaining notes are on the crystal's structure and ground state.", "r²SCAN puts the magnetic metals Cr, Fe and Co too low in energy beside many of their compounds, so one that has been made can seem unstable, most of all where that element is among its competing phases.", "r²SCAN can give a metal moments that are too large, or that the real one lacks, and can choose the wrong order."], "caution": "The crystal's structure or ground state is in some doubt; see the notes after the results.", "values": {"anisotropy_constant_MJ_per_m3": 0.028, "anisotropy_energy_meV_per_magnetic_atom": 0.008, "easy_axis": "[0.78 0 1]", "hard_axis": "[1 0 −0.60]", "direction_is_clear_of_the_k_point_error": true, "orbital_moments_μB": {"spins along [0.78 0 1]": {"Fe": 0.013, "Co": 0.037}, "spins along b": {"Fe": 0.015, "Co": 0.019}}}, "structure": {"cell": {"a": 5.185, "b": 2.983, "c": 5.94, "beta": 90.1}, "sites": [["Fe", "1a", 0, 0, 0], ["Co", "1h", 0.5, 0.5, 0.5], ["As", "2m", 0.1797, 0, 0.3618], ["As", "2n", 0.3167, 0.5, 0.867]], "relaxed_in": "r²SCAN", "starting_structure": "a calculated one from the Materials Project"}, "ground_state": {"method": "r²SCAN", "program": "dft", "energy_above_hull_meV_per_atom": 18, "magnetic_order": "ferrimagnetic", "kind_of_order_is_decided_in_this_method": false}, "notes_on_the_results": {"notes": ["Spin–orbit coupling is added to the collinear state by second variation. In r²SCAN the spin moments within atomic spheres are Fe −0.82, Co 0.74 μB. The magnetic atoms are taken to be those of Fe and Co.", "The easiest direction is [0.78 0 1]. Spins along b cost 0.0080 meV per magnetic atom more, and along [1 0 −0.60], the hardest, 0.0691. The barrier between the first two is K = 0.0280 MJ/m³, to within about 0.0067 from the k-points and how they are summed.", "In meV per magnetic atom, the energy along b less that along [0.78 0 1] is made of +0.0127 from spin–orbit coupling in second variation with smearing, +0.0000 from removing the smearing and −0.0046 from the dipolar fields between the atoms (without a sample's shape). Half the change in each element's spin–orbit energy is Fe −0.0015, Co +0.0099, As +0.0040. That splits what two elements cause together equally between them, and would add up to the first part if second order were exact.", "Orbital moments are means over a site's atoms, projected on orthogonalised (Löwdin) atomic orbitals, in second variation, and positive where parallel to the atom's spin.", "The dipolar part is summed over the spin density of the run without spin–orbit coupling. It leaves out each atom's field on itself, taking an atom to be all the points that lie nearest to it. With touching spheres as the atoms, it would be −0.0048 meV per magnetic atom, in place of −0.0046.", "In its projected form, r²SCAN sees the spin density only along the direction that is being tested, so a tilt of the spins away from that direction has no exchange field. Symmetry lets the spins cant when they lie along some of these directions. The projected form leaves out the energy of that canting, which can exceed the whole anisotropy, and reverse its sign.", "The finest k-mesh has 3,584 points. The directions' energies are summed on it by tetrahedra, which have no smearing but converge more slowly with the k-mesh. The density, the spin and orbital moments and the elements' shares have a Gaussian smearing of 0.1 eV. The PAW data and the cutoff, of 561 eV, are the defaults of the DFT code.", "The remaining notes are on the crystal's structure and ground state.", "The magnetic order is undecided, since the lowest states are too close to rank with confidence."]}, "run_times": {"this_property": ["r²SCAN single point (6 atoms, 448 k-points, spin-polarised): 25 s on 4 vCPUs (Intel Xeon).", "NumPy and SciPy, dipolar sum over the spin density: 2 s on 4 vCPUs (Intel Xeon).", "r²SCAN single point with force-theorem magnetic anisotropy, continued from the converged state (6 atoms, 448 k-points, 3,584-point k-mesh for the non-self-consistent bands, spin-polarised): 3.3 min on 4 vCPUs (Intel Xeon).", "Together these used 15 vCPU-minutes."]}}